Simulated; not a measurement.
{"series": "Guests making the same hops into vacancies of amorphous W₆₄B₂₀N₁₆, in which only the guest changes", "guest": "Hf", "host": "amorphous W₆₄B₂₀N₁₆", "what": "One Hf atom on a site of W, hopping into a vacancy of that site's element beside it. A real glass needn't diffuse by vacancies, which can close up, above all when it's warm.", "method": "Plane-wave PAW DFT in our DFT code, in neutral cells at the host's own lattice, with a Gaussian smearing of 0.1 eV and no vibrational terms. r²SCAN relaxed the atoms to about 0.025 eV/Å, and ran climbing-image elastic bands to 0.06, at the one k-point (¼, ¼, ¼) and without the program's default test that a top has only one unstable direction. Its energies are single points with a search for lower electronic states, on a shifted 2×2×2 mesh, with a smooth cutoff centred on 510 eV, and are extrapolated to no smearing. PBEsol and RPBE have the same structures, scaled to the host's volume in that functional, with no relaxation or search of their own, so a very low barrier can come out negative. They start from r²SCAN's state, or for a foreign guest from V to Ni afresh, with a moment on it.", "search": "The learned potential PET-MAD-S 1.6 tried 24 random vacancies, each with up to three of its nearest like atoms. 24 stayed open at both ends of a hop with a barrier, and each took its easiest such hop. r²SCAN ran 12 of them for the host's own atom, and these are among those that it confirmed. So they aren't a fair sample of all its sites, and probably favour that atom over a guest. A guest starts from that atom's band. The potential also relaxed three bowed paths for it, and r²SCAN ran the lowest that went another way, if that was about as low. Other neighbours' hops, and the vacancy's way back round the guest, weren't tried.", "definitions": "The substitution energy is that of exchanging a host atom for the guest, with both elements as reservoirs. It and the binding count from any lower state to which the host relaxed once its atom was put back (host_settled_by_eV). A vacancy's formation energy is against its own element too. The binding is positive where the guest makes the vacancy cheaper to form. The barrier is the path's top over its start. The activation over the host's own atom is the guest's barrier, less that atom's on the same hop and less the binding. An element's reference is its crystal, relaxed in each functional: hexagonal close-packed Hf; body-centred cubic W. A rate is (kT/h) exp(−barrier/kT), with that prefactor assumed, for a guest that is already at the start. It ignores the hop back, and so is no rate of diffusion. Neighbours lie within 0.45 Å of the sum of the two covalent radii. Charges and volumes are Bader's, and are null where the program warned of unstable basins at or beside the guest, and for Be, whose charges proved erratic. Moments are Hirshfeld's, and in a host that is otherwise no magnet a small one on the cell alone may be an artefact. atoms_near lists those within 3.6 Å of the guest, by their x, y and z from it in Å. band is at the one k-point, and gives each image's distance of the guest from its start in Å, and its energy in eV. Of the other bands, an unfinished one was usually stopped as too high, so its top is no saddle, and one to no well ends under 0.05 eV below its top. band's_warnings are the program's own codes. estimated_change_at_a_relaxed_volume_eV comes from the pressures and the bulk modulus, and isn't included in any value.", "lab_check": "This sort of host hasn't been checked. In metallic glasses, changes between guests in the main method's mean activation over the host's own atom missed those in measured activation energies of diffusion by 105% of their size.", "known_errors": "Sites differ, and one guest's barriers in one host scatter by a median 60% of their mean. A missed path leaves a barrier too high. Twice as many bowed paths from another seed moved 48 barriers by a mean of 0.000 eV (0.0% of their mean size). Going from the one k-point to the mesh moved 1309 barriers of voids and vacancies by a mean of 0.05 eV (5% of their mean size), and a 3×3×3 mesh then moved 16 voids' barriers by a mean of 0.02 eV (1% of their mean size). VASP's r²SCAN, on the same structures, differed from 23 barriers by a mean of 0.005 eV (0.5% of their mean size). The test of a top's order left 13 voids' barriers unchanged, 12 of them in metallic glasses. Three more, in trial cells of nitrides, gave no comparison, as the repeat found a lower start. No larger cell was tried.", "the_host": {"cells": "3 periodic cells with no surface, chosen from four or five for a low energy and no strong Bragg peak, though so small a cell can be partly ordered or demixed. Learned potentials quenched them from the melt (NEP89, under 1 GPa, at about 10 and 200 K/ps; PET-MAD-S 1.6 at about 400 K/ps), with springs to keep hot anions from pairing. The learned PET-MAD-S 1.6 annealed each briefly and kept whichever of 630 or more local disturbances, swaps of unlike atoms among them, lowered it, and r²SCAN relaxed it to about zero stress. Such a glass can still settle further, and a deposited film can be more porous, less pure or crystalline.", "atoms_in_a_cell": {"B": 22, "N": 18, "W": 70}, "in_r²SCAN_without_spin": {"density_g_cm3": 16.06, "one_cell's_rough_bulk_modulus_GPa": 290, "states_at_the_Fermi_level_per_eV_and_atom": 0.43, "mean_Bader_charges_e": {"B": -0.95, "N": -1.54, "W": 0.7}}}, "over_the_hops": {"on_W_sites": {"substitution_energy_eV": {"count": 4, "mean": {"r²SCAN": -0.64, "PBEsol": -0.51, "RPBE": -0.48}, "r²SCAN's_range": [-1.32, 0.65], "r²SCAN's_standard_error": 0.45, "methods'_agreement_beyond_0.05_eV": {"on_each_member's_sign": {"agree": 4, "disagree": 0}, "on_each_pair's_order": {"agree": 6, "disagree": 0}}}, "binding_to_the_vacancy_eV": {"count": 3, "mean": {"r²SCAN": 0.93, "PBEsol": 0.97, "RPBE": 0.93}, "r²SCAN's_range": [0.41, 1.58], "r²SCAN's_standard_error": 0.34, "methods'_agreement_beyond_0.05_eV": {"on_each_member's_sign": {"agree": 3, "disagree": 0}, "on_each_pair's_order": {"agree": 3, "disagree": 0}}}, "barrier_eV": {"count": 2, "mean": {"r²SCAN": 0.74, "PBEsol": 0.72, "RPBE": 0.61}, "r²SCAN's_range": [0.51, 0.97], "r²SCAN's_standard_error": 0.23, "methods'_agreement_beyond_0.05_eV": {"on_each_member's_sign": {"agree": 2, "disagree": 0}, "on_each_pair's_order": {"agree": 1, "disagree": 0}}}, "activation_over_the_host's_own_atom_eV": {"count": 2, "mean": {"r²SCAN": -0.84, "PBEsol": -0.8, "RPBE": -0.87}, "r²SCAN's_range": [-1.47, -0.21], "r²SCAN's_standard_error": 0.63, "methods'_agreement_beyond_0.05_eV": {"on_each_member's_sign": {"agree": 2, "disagree": 0}, "on_each_pair's_order": {"agree": 1, "disagree": 0}}}}}, "hops": [{"hop": 1, "cell": 2, "between_sites_of": "W", "no_barrier": "From both sites the guest relaxed to within 1 Å of one place, so it makes no hop between them.", "no_binding": "The guest's places with and without the vacancy are 1.8 Å apart, so the difference between two sites would count as binding.", "substitution_energy_eV": {"r²SCAN": -1.17, "PBEsol": -1.03, "RPBE": -0.95}, "barrier_of_the_host's_own_atom_eV": {"r²SCAN": 1.01, "PBEsol": 0.71, "RPBE": 0.78}, "vacancy's_formation_energy_with_no_guest_eV": {"r²SCAN": 1.49, "PBEsol": 1.82, "RPBE": 1.51}, "host_settled_by_eV": {"r²SCAN": 0.15}, "in_r²SCAN": {"with_no_vacancy": {"distance_from_the_site_Å": 0.3, "neighbours": {"B": {"count": 2, "shortest_Å": 2.39, "mean_Å": 2.45}, "N": {"count": 2, "shortest_Å": 2.07, "mean_Å": 2.26}, "W": {"count": 13, "shortest_Å": 2.74, "mean_Å": 3.18}}, "charge_e": 1.7, "volume_Å³": 11.9, "moment_μB": 0.0}, "at_the_start": {"neighbours": {"B": {"count": 4, "shortest_Å": 2.34, "mean_Å": 2.61}, "N": {"count": 2, "shortest_Å": 2.21, "mean_Å": 2.29}, "W": {"count": 13, "shortest_Å": 2.77, "mean_Å": 3.27}}, "charge_e": 1.79, "volume_Å³": 12.1, "moment_μB": 0.0, "atoms_near": "N 1.55 -1.44 -0.65; B -1.16 1.90 -0.72; N -1.14 -1.03 -1.79; B 1.69 1.48 -1.38; B 1.64 -0.30 2.07; W 0.73 -0.75 -2.57; W -1.39 1.89 1.50; B -2.43 -0.25 1.38; W 1.06 -2.31 1.31; W -0.65 -0.45 2.86; N -0.29 -3.16 -0.01; W 0.69 3.14 -0.04; W -1.68 0.82 -2.63; W 0.98 1.97 2.48; W 3.07 -0.21 -1.33; W 2.95 1.63 0.83; W -1.96 -2.64 1.12; B -0.69 2.86 -2.02"}}}, {"hop": 2, "cell": 2, "between_sites_of": "W", "barrier_eV": {"r²SCAN": 0.51, "PBEsol": 0.53, "RPBE": 0.35}, "end_over_start_eV": {"r²SCAN": -0.2, "PBEsol": -0.15, "RPBE": -0.3}, "substitution_energy_eV": {"r²SCAN": -0.71, "PBEsol": -0.58, "RPBE": -0.57}, "binding_to_the_vacancy_eV": {"r²SCAN": 0.8, "PBEsol": 0.8, "RPBE": 0.8}, "activation_over_the_host's_own_atom_eV": {"r²SCAN": -1.47, "PBEsol": -1.29, "RPBE": -1.49}, "barrier_of_the_host's_own_atom_eV": {"r²SCAN": 1.18, "PBEsol": 1.02, "RPBE": 1.04}, "vacancy's_formation_energy_with_no_guest_eV": {"r²SCAN": 1.67, "PBEsol": 1.92, "RPBE": 1.61}, "log10_of_the_hop's_rate_per_s": {"100 °C": {"r²SCAN": 6.0, "PBEsol": 5.8, "RPBE": 8.2, "spread": 2.4}, "400 °C": {"r²SCAN": 9.3, "PBEsol": 9.2, "RPBE": 10.5, "spread": 1.3}}, "in_r²SCAN": {"with_no_vacancy": {"distance_from_the_site_Å": 0.1, "neighbours": {"B": {"count": 3, "shortest_Å": 2.45, "mean_Å": 2.53}, "N": {"count": 1, "shortest_Å": 2.1, "mean_Å": 2.1}, "W": {"count": 11, "shortest_Å": 2.7, "mean_Å": 2.96}}, "charge_e": 1.53, "volume_Å³": 11.6, "moment_μB": 0.0}, "at_the_start": {"neighbours": {"B": {"count": 4, "shortest_Å": 2.48, "mean_Å": 2.63}, "N": {"count": 1, "shortest_Å": 2.11, "mean_Å": 2.11}, "W": {"count": 10, "shortest_Å": 2.72, "mean_Å": 3.03}}, "charge_e": 1.66, "volume_Å³": 12.6, "moment_μB": 0.0, "atoms_near": "N 1.53 -0.43 -1.38; B -2.46 -0.26 0.01; B -0.14 -2.54 0.10; B -0.69 2.55 0.18; W -1.66 1.13 1.84; B 0.36 0.84 2.70; W 0.29 2.22 -1.81; W -1.69 -1.63 1.67; W 0.30 -1.65 -2.40; W 2.88 0.56 -0.17; W 1.21 2.34 1.41; W -1.87 0.33 -2.46; W -1.94 -2.13 -1.16; W 2.28 -2.29 -0.62; W -2.75 1.92 -0.57"}, "at_the_top": {"neighbours": {"B": {"count": 3, "shortest_Å": 2.4, "mean_Å": 2.63}, "N": {"count": 1, "shortest_Å": 2.17, "mean_Å": 2.17}, "W": {"count": 11, "shortest_Å": 2.79, "mean_Å": 3.22}}, "charge_e": 1.7, "volume_Å³": 13.5, "moment_μB": 0.0, "atoms_near": "N 0.90 0.12 -1.97; B -0.75 -2.21 -0.57; B -0.25 1.42 2.02; W 2.43 1.03 -0.90; W -2.45 -1.18 0.80; W 1.73 -1.83 -1.40; W -2.24 1.56 1.05; W 0.69 2.82 0.67; B -2.88 0.27 -0.85; N 2.22 -0.04 2.40; W -0.25 -1.05 -3.09; W 2.81 -1.37 1.17; B -1.24 3.05 -0.57; W 0.87 -3.38 0.41; W -2.50 -1.69 -1.84"}, "moving_most_across_the_top": "the guest", "at_the_end": {"neighbours": {"B": {"count": 2, "shortest_Å": 2.29, "mean_Å": 2.43}, "N": {"count": 1, "shortest_Å": 2.22, "mean_Å": 2.22}, "W": {"count": 12, "shortest_Å": 2.84, "mean_Å": 3.2}}, "charge_e": 1.69, "volume_Å³": 13.5, "moment_μB": 0.0}, "jump_Å": 2.1, "neighbours_left_behind": 8, "other_atoms_that_moved_over_1_Å": [], "band": [[0.0, 0.0], [0.0, -0.04], [0.1, -0.04], [0.6, 0.36], [1.0, 0.5], [1.5, 0.22], [1.9, -0.17], [2.1, -0.27]], "band's_warnings": ["neb_end_point"], "moved_with_spin": false, "rise_in_the_cell's_pressure_from_start_to_top_GPa": 0.51, "estimated_change_at_a_relaxed_volume_eV": {"barrier": 0.0}}}, {"hop": 3, "cell": 3, "between_sites_of": "W", "doubts": ["Some of these results are doubtful; see the notes after them."], "barrier_eV": {"r²SCAN": 0.97, "PBEsol": 0.91, "RPBE": 0.86}, "end_over_start_eV": {"r²SCAN": 1.01, "PBEsol": 0.91, "RPBE": 0.88}, "substitution_energy_eV": {"r²SCAN": -1.32, "PBEsol": -1.11, "RPBE": -1.12}, "binding_to_the_vacancy_eV": {"r²SCAN": 0.41, "PBEsol": 0.48, "RPBE": 0.47}, "activation_over_the_host's_own_atom_eV": {"r²SCAN": -0.21, "PBEsol": -0.31, "RPBE": -0.25}, "barrier_of_the_host's_own_atom_eV": {"r²SCAN": 0.77, "PBEsol": 0.74, "RPBE": 0.65}, "vacancy's_formation_energy_with_no_guest_eV": {"r²SCAN": 1.85, "PBEsol": 2.05, "RPBE": 1.83}, "log10_of_the_hop's_rate_per_s": {"100 °C": {"r²SCAN": -0.2, "PBEsol": 0.6, "RPBE": 1.3, "spread": 1.5}, "400 °C": {"r²SCAN": 5.9, "PBEsol": 6.3, "RPBE": 6.7, "spread": 0.8}}, "in_r²SCAN": {"with_no_vacancy": {"distance_from_the_site_Å": 0.1, "neighbours": {"B": {"count": 1, "shortest_Å": 2.54, "mean_Å": 2.54}, "N": {"count": 2, "shortest_Å": 2.14, "mean_Å": 2.16}, "W": {"count": 12, "shortest_Å": 2.81, "mean_Å": 3.08}}, "charge_e": 1.66, "volume_Å³": 12.2, "moment_μB": 0.0}, "at_the_start": {"neighbours": {"B": {"count": 1, "shortest_Å": 2.55, "mean_Å": 2.55}, "N": {"count": 2, "shortest_Å": 2.17, "mean_Å": 2.2}, "W": {"count": 12, "shortest_Å": 2.77, "mean_Å": 3.14}}, "charge_e": 1.68, "volume_Å³": 13.1, "moment_μB": 0.0, "atoms_near": "N -0.82 1.92 -0.60; N 1.62 0.85 -1.30; B 1.23 -1.96 -1.07; W -0.28 -2.72 0.46; W 0.74 -0.45 -2.77; W 2.12 -1.70 1.10; W 0.68 2.58 1.36; W 2.81 0.93 0.54; W -2.27 0.86 -1.80; W 0.29 2.11 -2.31; W -2.05 2.22 0.94; W -0.26 -1.55 2.85; W -2.66 -1.87 -0.55; W -0.44 1.04 3.23"}, "at_the_top": {"neighbours": {"N": {"count": 1, "shortest_Å": 2.17, "mean_Å": 2.17}, "W": {"count": 13, "shortest_Å": 2.67, "mean_Å": 3.19}}, "charge_e": 1.5, "volume_Å³": 14.0, "moment_μB": 0.0, "atoms_near": "N -0.06 1.88 -1.09; W 0.47 -2.62 -0.25; W -1.48 2.32 0.35; W 0.50 -1.54 2.37; W -1.47 0.81 -2.40; W 0.21 1.11 2.70; W 1.27 2.62 0.68; W -2.01 -1.90 -1.18; N 2.28 0.82 -1.91; W 2.81 -1.69 0.52; B 2.06 -2.08 -1.73; W 1.34 -0.54 -3.15; W -3.44 0.47 -0.25; W 3.43 0.94 -0.13"}, "moving_most_across_the_top": "the guest", "at_the_end": {"neighbours": {"N": {"count": 1, "shortest_Å": 2.27, "mean_Å": 2.27}, "W": {"count": 12, "shortest_Å": 2.68, "mean_Å": 3.11}}, "charge_e": 1.42, "volume_Å³": 14.0, "moment_μB": 0.0}, "jump_Å": 1.5, "neighbours_left_behind": 6, "other_atoms_that_moved_over_1_Å": [], "band": [[0.0, 0.0], [0.0, 0.02], [0.1, 0.04], [0.3, 0.29], [0.6, 0.76], [0.9, 0.97], [1.3, 0.9], [1.5, 0.85]], "moved_with_spin": false, "rise_in_the_cell's_pressure_from_start_to_top_GPa": 0.09, "estimated_change_at_a_relaxed_volume_eV": {"barrier": 0.0}}, "notes_on_the_results": {"doubts": ["The end lies under 0.05 eV below the top, on the band or in the single points, so the guest may fall straight back.", "At the end, the guest lies over 1 Å from its place in the hop of the host's own atom."]}}, {"hop": 4, "cell": 3, "between_sites_of": "W", "no_barrier": "From both sites the guest relaxed to within 1 Å of one place, so it makes no hop between them.", "substitution_energy_eV": {"r²SCAN": 0.65, "PBEsol": 0.67, "RPBE": 0.71}, "binding_to_the_vacancy_eV": {"r²SCAN": 1.58, "PBEsol": 1.64, "RPBE": 1.52}, "barrier_of_the_host's_own_atom_eV": {"r²SCAN": 0.58, "PBEsol": 0.49, "RPBE": 0.55}, "vacancy's_formation_energy_with_no_guest_eV": {"r²SCAN": 2.36, "PBEsol": 2.52, "RPBE": 2.25}, "in_r²SCAN": {"with_no_vacancy": {"distance_from_the_site_Å": 0.2, "neighbours": {"B": {"count": 5, "shortest_Å": 2.24, "mean_Å": 2.45}, "W": {"count": 10, "shortest_Å": 2.68, "mean_Å": 3.06}}, "charge_e": 1.43, "volume_Å³": 11.7, "moment_μB": 0.0}, "at_the_start": {"neighbours": {"B": {"count": 5, "shortest_Å": 2.24, "mean_Å": 2.57}, "W": {"count": 11, "shortest_Å": 2.71, "mean_Å": 3.28}}, "charge_e": 1.54, "volume_Å³": 13.3, "moment_μB": 0.0, "atoms_near": "B -2.03 -0.93 -0.19; B 0.85 2.35 -0.03; B 0.09 0.17 2.51; B 1.94 -0.50 1.60; W 0.70 -1.69 -2.00; W 2.61 0.69 -0.64; W -0.98 2.27 1.35; B 0.08 -2.87 1.00; W 1.88 1.86 1.81; W -1.62 -1.75 2.15; W -3.10 1.04 -0.42; W 2.35 -2.38 0.25; N -2.78 1.36 1.56; W -1.65 -3.13 -0.32; W -0.74 3.32 -1.15"}}}], "run_times": ["r²SCAN relaxations and elastic bands in our DFT code, for a hop into a vacancy, 4 runs (109 atoms): 33 to 39 s each on one H200.", "searches for lower electronic states, and single points in r²SCAN, PBEsol and RPBE, in our DFT code, 7 runs (109 to 110 atoms): 34 to 102 s each on one H200.", "a search for paths on the learned potential PET-MAD-S 1.6, 4 runs (109 atoms): 260 to 675 s each on 4 vCPUs (AMD EPYC).", "r²SCAN relaxations and elastic bands in our DFT code, for a hop into a vacancy, 4 runs (109 atoms): 17 to 44 s each on one H100.", "searches for lower electronic states, and single points in r²SCAN, PBEsol and RPBE, in our DFT code, 9 runs (109 to 110 atoms): 30 to 106 s each on one H100.", "r²SCAN relaxations in our DFT code, of a guest on the host's site, 4 runs (110 atoms): 135 to 183 s each on 8 vCPUs (AMD EPYC 9755).", "r²SCAN relaxation of an element's crystal in our DFT code, 2 runs (1 to 2 atoms): 9 to 15 s each on 8 vCPUs (AMD EPYC).", "PBEsol relaxation of an element's crystal in our DFT code, 2 runs (1 to 2 atoms): 7 to 10 s each on 8 vCPUs (AMD EPYC).", "RPBE relaxation of an element's crystal in our DFT code, 2 runs (1 to 2 atoms): 8 to 11 s each on 8 vCPUs (AMD EPYC)."]}